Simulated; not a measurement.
{"formula": "Sc4Ru2RhGa", "space_group": "R-3m", "property": "electric field gradients and quadrupole couplings", "method": {"name": "r²SCAN", "program": "dft", "known_error": "In our tests on 74 crystals, 83 quadrupole couplings of various elements lay typically 10% from the measured ones, and within 25% four times in five, though small ones can be far off."}, "notes": ["The gradients are for atoms at rest. Vzz is the tensor's principal value of largest size. A coupling is the size of eQVzz/h, for the isotope's tabulated quadrupole moment Q (Stone, IAEA, INDC(NDS)-0833, 2021). A site's number counts its element's sites in the structure's order."], "caution": "Some of these results are doubtful; see the notes after them.", "values": {"sites": {"Sc1": {"Vzz_1e21_V_per_m2": -0.8, "asymmetry": 0.0, "isotope": "45Sc", "quadrupole_coupling_size_MHz": 4.23, "highest_NQR_line_MHz": 0.906}, "Sc2": {"Vzz_1e21_V_per_m2": 0.55, "asymmetry": 0.0, "isotope": "45Sc", "quadrupole_coupling_size_MHz": 2.91, "highest_NQR_line_MHz": 0.624}, "Ru": {"Vzz_1e21_V_per_m2": -2.95, "asymmetry": 0.0, "isotope": "101Ru", "quadrupole_coupling_size_MHz": 32.8, "highest_NQR_line_MHz": 9.85}, "Rh": {"Vzz_1e21_V_per_m2": 0.46, "asymmetry": 0.0}, "Ga": {"Vzz_1e21_V_per_m2": -0.57, "asymmetry": 0.0, "Vzz_axis": "along c (towards a neighbouring Sc)", "isotope": "69Ga", "quadrupole_coupling_size_MHz": 2.37, "highest_NQR_line_MHz": 1.19}}}, "structure": {"cell": {"a": 4.555, "c": 22.509}, "sites": [["Sc", "6c", 0, 0, 0.1216], ["Sc", "6c", 0, 0, 0.3729], ["Ru", "6c", 0, 0, 0.2486], ["Rh", "3a", 0, 0, 0], ["Ga", "3b", 0, 0, 0.5]], "relaxed_in": "r²SCAN", "starting_structure": "a calculated one from the Alexandria database"}, "ground_state": {"method": "r²SCAN", "program": "dft", "energy_above_hull_meV_per_atom": 27, "magnetic_order": "none"}, "notes_on_the_results": {"notes": ["By Löwdin's projections, Ga's p orbital along the axis of Vzz holds 0.93 electrons, and the two across it 0.91 each on average. These counts move charge from anions to cations, so they compare only between sites with like neighbours, and to about 0.03 electron. In our tests an imbalance of under 0.2 electron followed the gradient poorly.", "At Sc1, Sc2, Ru and Rh, a coarser mesh of k-points may change the gradient by up to a quarter, or by 0.04 × 10²¹ V/m² where it is small."]}, "run_times": {"this_property": ["r²SCAN single point with electric field gradients (8 atoms, 2,916 k-points): 15 s on 16 vCPUs (AMD EPYC).", "r²SCAN single point with electric field gradients (8 atoms, 1,372 k-points): 27 s on 4 vCPUs (AMD EPYC).", "r²SCAN single point (8 atoms, 864 k-points): 26 s on 4 vCPUs (AMD EPYC).", "Together these used 7.5 vCPU-minutes."]}}